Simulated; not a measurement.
{"material": "amorphous Fe₃₇B₃₂Co₃₁", "nominal_atomic_percent": {"B": 32.0, "Co": 31.0, "Fe": 37.0}, "how_its_cells_were_made": "The learned potential PET-OMat-S 1.0 cooled 4 melts of about 98 atoms (starting temperature 2600 to 2800 K) at 70 to 78 K/ps, with its pressure corrected to DFT's, to 45% of their starting temperature, and then to 300 K in a few ps. VASP, in r²SCAN at one k-point, with collinear spin from a ferromagnetic start, then relaxed each glass's atoms and volume at 0 K. So fast a quench leaves more disorder than a real glass has, and the composition may really crystallise or unmix.", "cell": "Number 3 of 4. One cell's values scatter about the glass's.", "atoms_in_the_cell": {"B": 31, "Co": 31, "Fe": 36}, "structure": {"method": "A learned potential's quench, relaxed in r²SCAN by VASP.", "cubic_cell_side_angstrom": 9.741, "positions_angstrom": {"B": [[4.26, 9.45, 3.23], [2.85, 4.17, 6.3], [1.33, 4.81, 9.53], [6.99, 7.86, 1.99], [0.84, 7.38, 6.53], [3.81, 3.84, 0.33], [4.96, 6.28, 4.04], [7.17, 7.95, 5.76], [2.48, 6.2, 9.08], [9.34, 5.11, 9.53], [7.93, 2.32, 8.71], [1.44, 1.44, 9.19], [7.31, 8.28, 8.72], [8.66, 1.13, 6.3], [2.78, 8.55, 2.37], [2.57, 1.15, 6.11], [4.69, 9.7, 9.59], [9.41, 0.97, 9.3], [6.49, 9.62, 9.51], [0.8, 5.27, 3.5], [4.09, 5.77, 2.65], [9.11, 5.93, 4.4], [6.19, 5.45, 0.07], [5.86, 0.58, 3.8], [5.65, 1.02, 6.78], [8.82, 2.66, 2.18], [0.5, 9.36, 4.09], [3.66, 8.25, 6.77], [8.66, 5.84, 8.02], [6.79, 3.85, 4.9], [2.4, 2.05, 2.51]], "Co": [[2.35, 0.38, 3.59], [4.26, 5.68, 0.63], [9.58, 3.02, 9.65], [3.06, 0.53, 1.14], [2.97, 4.46, 8.34], [0.68, 0.44, 7.53], [5.62, 3.4, 1.02], [5.78, 7.71, 0.18], [3.22, 3.97, 2.3], [6.83, 2.4, 2.89], [1.13, 9.23, 9.72], [0.8, 5.52, 7.67], [9.29, 2.72, 7.25], [0.77, 6.82, 0.24], [3.73, 2.11, 9.22], [7.85, 4.23, 1.22], [2.21, 6.51, 2.25], [0.71, 1.41, 5.24], [8.56, 0.63, 3.2], [0.73, 8.57, 2.25], [2.01, 7.88, 8.02], [6.89, 2.61, 6.81], [4.35, 6.59, 8.08], [4.59, 7.63, 2.19], [7.77, 1.5, 0.79], [7.57, 4.28, 8.65], [3.21, 0.22, 7.96], [0.55, 4.61, 1.63], [6.95, 0.23, 5.5], [1.84, 2.6, 7.39], [4.29, 0.13, 5.47]], "Fe": [[1.93, 8.97, 5.8], [2.96, 2.72, 4.7], [5.89, 0.08, 1.76], [9.18, 9.0, 5.81], [9.28, 7.99, 8.22], [2.71, 6.31, 6.37], [6.01, 8.28, 3.92], [5.53, 2.24, 4.94], [6.94, 5.98, 4.69], [4.43, 1.83, 2.79], [4.15, 2.48, 6.86], [3.25, 8.03, 0.28], [0.82, 2.98, 3.37], [7.87, 0.4, 8.01], [5.55, 8.91, 7.64], [3.42, 7.74, 4.31], [5.27, 4.17, 8.38], [8.38, 4.34, 3.48], [0.99, 7.19, 4.42], [5.29, 4.19, 3.51], [6.74, 6.55, 7.61], [8.36, 8.04, 3.81], [2.01, 3.0, 0.67], [5.88, 1.68, 8.81], [8.38, 2.44, 4.8], [8.79, 6.76, 6.16], [6.34, 5.92, 2.19], [5.17, 7.24, 5.89], [8.43, 8.9, 0.84], [8.19, 4.57, 6.26], [4.99, 4.69, 5.98], [0.8, 4.33, 5.47], [2.89, 5.19, 4.34], [9.1, 6.51, 2.27], [0.57, 1.21, 1.6], [7.9, 6.57, 0.15]]}}, "density": {"method": "The volume that VASP's r²SCAN gave after the learned potential's quench.", "known_error": "Against 31 measured amorphous metals it was 3% high on average, and its root-mean-square error in a change was 9%.", "g_per_cm3": 7.5}}